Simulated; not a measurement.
{"formula": "MgZn2", "space_group": "P6_3/mmc", "property": "surface energy and work function", "of": {"face": "(0 0 0 1)", "terminations": ["3 Zn, with Mg at 1.58 Å beneath it as cut", "Mg, with Zn at 0.53 Å beneath it as cut"]}, "method": {"name": "r²SCAN on a slab", "program": "dft", "known_error": "In our r²SCAN tests, work functions were 0.2 eV too low on average and up to 0.7 (37 faces of 16 crystals), and five elements' mean surface energies within 21% of measurement; compounds' are untested."}, "notes": ["The surface stress is rough: in our test on one face of a metal, it went from 0.8 to 1.9 N/m with the mesh and the thickness.", "The cut breaks 39.5 Mg–Zn (3.01 Å), 13.2 Zn–Zn (2.59 Å) and 4.4 Mg–Mg (3.16 Å) bonds per nm², for the two new faces together.", "The slab's two sides differ, so its energy and stress are their means, and any pair of numbers is in the order of the terminations.", "The slab is bare and stoichiometric. A learned potential (PET-OMat) chose its cut and starting positions, from which r²SCAN relaxed it, with its middle held. A reconstruction may have been missed, and no other thickness was tried."], "caution": "Some of these results are doubtful; see the notes after them.", "values": {"mean_surface_energy_J_per_m2": 1.01, "work_function_eV": [4.58, 3.98], "mean_tensile_surface_stress_averaged_over_directions_N_per_m": 2.0, "outer_atoms_move_out_from_slab_middle_A": [{"Zn": 0.1}, {"Mg": -0.02}]}, "structure": {"cell": {"a": 5.131, "c": 8.426}, "sites": [["Mg", "4f", "1/3", "2/3", 0.0625], ["Zn", "2a", 0, 0, 0], ["Zn", "6h", 0.8307, 0.6614, 0.25]], "relaxed_in": "r²SCAN", "starting_structure": "a calculated one from the Materials Project", "slab": {"atoms": 24, "thickness_A": 16.9, "surface_cell": {"a": 5.13, "b": 5.13, "gamma": 120.0}}}, "ground_state": {"method": "r²SCAN", "program": "dft", "energy_above_hull_meV_per_atom": 0, "magnetic_order": "none"}, "notes_on_the_results": {"notes": ["The final run, on a finer mesh than the relaxation's, leaves forces of up to 0.09 eV/Å, so the moves are rough.", "Another cut of this face gives 1.06 J/m², as the mean of its two sides.", "Another cut of this face gives 1.16 J/m²."]}, "run_times": {"this_property": ["The learned potential PET-OMat, first guess at the structure, which DFT may not use (12 atoms): 9 s on 4 vCPUs (AMD EPYC).", "The learned potential PET-OMat, screening and relaxations of candidate slabs, 3 runs (at most 112 atoms): from 36 s (1 face) to 4.2 min (12 faces) on 16 vCPUs, summing to 5.8 min.", "r²SCAN relaxation in a fixed cell, 8 runs (cell with vacuum, 4 steps): from 19 s (24 atoms, 64 k-points) to 2.4 min (72 atoms, 16 k-points) on 16 vCPUs (AMD EPYC), summing to 10 min.", "r²SCAN single point, 12 runs: from 21 s (24 atoms, 121 k-points, cell with vacuum) to 3.8 min (72 atoms, 36 k-points, cell with vacuum) on 16 vCPUs (AMD EPYC), summing to 16 min.", "r²SCAN single point (12 atoms, 968 k-points): 24 s on 4 vCPUs (AMD EPYC).", "Together these used 8.6 vCPU-hours.", "These runs were for 8 cuts of its faces together."]}}